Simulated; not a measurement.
{"step": "CH3* → CH2* + H*", "covered_by": "CH3*, 4 in the cell, or 3.5 a nm²", "face": "NiSi₂(111)", "about": "Part of a network of reactions for the thermal atomic layer deposition of NiSi2 on itself. The slab was cut from the crystal at rev-vdW-DF2's lattice (a = 5.437 Å), and is 10.9 Å thick, with its lowest 50% of atoms held and Si outermost. In rev-vdW-DF2 it had the lowest surface energy of 18 endings of 9 low-index faces that aren't polar, each in its smallest cell, at chemical potentials midway between those of the film's equilibria with its two neighbouring solids. In rev-vdW-DF2's tests of this slab with Cl, CO and an adatom, a finer k-mesh than the energies' moved an energy of adsorption by up to 0.02 eV (2.5%), a wider cell (where the site was the same) by 0.009 eV (1.1%), and more held layers by 0.01 eV (1.2%), where the percentages are of those energies' mean size.", "method": "Plane-wave PAW DFT in our DFT code. rev-vdW-DF2 made the structures and vibrations, from starts that learned potentials proposed, and r²SCAN+rVV10, optB88-vdW and RPBE are single points on those structures. optB88-vdW is close kin to rev-vdW-DF2, so their agreement shows little. RPBE has no dispersion, so it binds large fragments too weakly, to the slab and to each other. A star marks what is adsorbed. Energies are electronic, with no zero-point energy unless they say so. PET-MAD ran with D3 dispersion. The slab is Ni36Si72, with its lowest 54 atoms held, in a cell of 1.15 nm² by 27.5 Å, with a dipole correction. Its k-mesh is 2×2 shifted for structures and 3×3 shifted for energies, which are extrapolated from a Gaussian smearing of 0.2 eV. Each energy had a search for lower electronic states. rev-vdW-DF2's also tested for a magnet, and the other methods have spin only where it found one. In a bond or a structure the slab's atoms are marked (s) and the layer's (l), and z is from the slab's highest atom under the layer alone. Atoms count as bonded within 1.22 times the sum of their covalent radii plus 0.1 Å, and hollows of different stacking aren't told apart. Wavenumbers are with the slab held still, so by the reduced mass the stretch of a bond to one of its atoms is too low, by up to about half where that atom is much the lighter. The layer is held still too, so the stretch of a heavy atom's bond to one of its light atoms can be several times too low. The layer's copies are spectators, and whatever the equation names is added to them. Every structure has that same count, which stay whole on the slab but are arranged anew, and its energy is taken against the layer alone, as its own search arranged it, which needn't be the lowest way. What is added can squeeze the spectators into the rest of a small cell, which can cost more than on a wide face at this coverage. Only a metal atom that is added, bare or in a complex, may bond to spectators, and not if one of its ligands is their like. Any other bond to one counts as another species, and so as another step. Whether such a layer would form, or last at a process's temperature, isn't tested here. Each reactant and product is at its lowest found, in a cell of its own with the whole layer.", "the_layer_alone_in_rev-vdW-DF2": {"copies_by_their_bonds": {"C to 1 Si": 4}}, "search": "The learned potential PET-MAD began 18 scans and 40 guesses with the bonds half made, tried tops in 112 further arrangements of the spectators, and refined the lowest. DFT tried 3 of its lowest paths, and a lower one may exist. Moves between sites, of the spectators too, are taken to be faster than the step.", "known_errors": ["Against 15 barriers of small molecules on Ru, Rh, Ir and NiAl, derived from measurements (three are those of functionals that match molecular beams, one of them RPBE), the mean absolute error was 0.41 eV (46% of the mean size) in rev-vdW-DF2, 0.50 (55%) in r²SCAN+rVV10, 0.35 (39%) in optB88-vdW and 0.16 (18%) in RPBE. On average rev-vdW-DF2 put the 7 from the gas 0.56 eV (77%) too low, the 5 splittings on the surface 0.29 eV (31%) too low and the 3 recombinations 0.28 eV (22%) too high. In rev-vdW-DF2, 29 differences between them of over 0.2 eV (0.87 on average) were 58% off, and 86% had the right sign. So rev-vdW-DF2 missed our pass mark (0.2 eV and 25%, with differences under 50% off and 85% right in sign). RPBE met it. Trends between faces are barely tested. No measured case had a halogen, a precursor or a large ligand, or was on Mo or a silicide.", "That check is of clean faces. Among spectators only two values were checked, water's binding among O on Ru and CO's barrier to burning among O on Rh (with 0.44 of a layer, against the measured 0.5), and the mean absolute error was 0.18 eV (20% of the mean size) in rev-vdW-DF2, 0.33 (37%) in r²SCAN+rVV10, 0.18 (21%) in optB88-vdW and 0.27 (30%) in RPBE. These are too few for a pass.", "A lower arrangement may exist. A fragment that is no step's reactant has seldom had such a start.", "Of 161 random states and tops on covered faces, a search twice as long from another seed found one lower by over 0.1 eV for 29 (18%), by 1.12 eV at most, and only a higher one for 25. It found one for 1 of the 2 that had none.", "In 14 random cases with no spin in the narrower cells, VASP's r²SCAN+rVV10 gave the saddles' heights over their two ends within 0.008 eV of this program's on average (1.0% of their mean size), and 0.04 eV at worst."], "outcome": "The top is a saddle that was converged on DFT's forces, with a negative curvature along its mode. DFT relaxations from its two sides gave the structures before and after it. Those could stop at 0.05 eV/Å, so either may be a shelf and no true minimum.", "top_above_the_reactants_eV": {"covered": {"rev-vdW-DF2": 1.65, "r²SCAN+rVV10": 1.67, "optB88-vdW": 1.74, "RPBE": 1.83, "range": "0.18 eV, 10% of their mean size (0.09 eV without RPBE)"}, "clean": {"rev-vdW-DF2": 1.88, "r²SCAN+rVV10": 2.01, "optB88-vdW": 1.93, "RPBE": 2.03}}, "top_above_the_products_eV": {"covered": {"rev-vdW-DF2": 0.78, "r²SCAN+rVV10": 0.8, "optB88-vdW": 0.86, "RPBE": 0.84, "range": "0.08 eV, 10% of their mean size (0.08 eV without RPBE)"}, "clean": {"rev-vdW-DF2": 0.85, "r²SCAN+rVV10": 0.94, "optB88-vdW": 0.91, "RPBE": 0.88}}, "reaction_energy_eV": {"covered": {"rev-vdW-DF2": 0.87, "r²SCAN+rVV10": 0.88, "optB88-vdW": 0.89, "RPBE": 0.99, "range": "0.12 eV, 13% of their mean size (0.02 eV without RPBE)", "signs": "agree"}, "clean": {"rev-vdW-DF2": 1.03, "r²SCAN+rVV10": 1.08, "optB88-vdW": 1.02, "RPBE": 1.15}}, "rise_of_the_top_from_the_clean_face_eV": {"rev-vdW-DF2": -0.04, "r²SCAN+rVV10": -0.08, "optB88-vdW": -0.03, "RPBE": -0.01, "range": "0.07 eV, of values near zero (0.05 eV without RPBE)", "signs": "too near zero to tell"}, "rates": {"about": "By transition-state theory, at kT/h over the highest in free energy of the top and the two sides, with no tunnelling, diffusion or count of equivalent paths. Where two fragments meet, a constant is per site, and is to be multiplied by both coverages. The adsorbate's atoms vibrate harmonically on a rigid slab, with imaginary modes and those under 50 cm⁻¹ raised to that, which understates the entropy of what is loosely bound. They leave out the layer's own vibrations and the entropy of its arrangements.", "°C": [200, 300, 400], "forward": {"rev-vdW-DF2_zero_point_change_to_the_top_eV": -0.15, "rev-vdW-DF2_prefactor_over_the_top_at_300_°C_per_s": "1.8e+12", "log10_rate_constant_per_s": {"rev-vdW-DF2": [-3.8, -1.0, 1.0], "r²SCAN+rVV10": [-4.0, -1.2, 0.8], "optB88-vdW": [-4.8, -1.8, 0.3], "RPBE": [-5.7, -2.5, -0.3], "range": [1.9, 1.5, 1.3], "range_without_RPBE": [1.0, 0.8, 0.7]}}, "backward": {"rev-vdW-DF2_zero_point_change_to_the_top_eV": -0.04, "rev-vdW-DF2_prefactor_over_the_top_at_300_°C_per_s": "6.5e+12", "log10_rate_constant_per_s": {"rev-vdW-DF2": [4.9, 6.3, 7.3], "r²SCAN+rVV10": [4.7, 6.2, 7.2], "optB88-vdW": [4.1, 5.6, 6.7], "RPBE": [4.3, 5.8, 6.9], "range": [0.8, 0.7, 0.6], "range_without_RPBE": [0.8, 0.7, 0.6]}}}, "in_rev-vdW-DF2": {"apart": {"CH3*": "C to 1 Si", "CH2*": "C to 1 Ni and 1 Si", "H*": "H to 1 Si"}, "along_the_path": {"before": {"eV_against_the_top_on_the_structures_mesh": -1.6, "parting_C1–H2_Å": 1.1, "bonded": "C to 1 Si"}, "top": {"eV_against_the_top_on_the_structures_mesh": 0.0, "parting_C1–H2_Å": 1.72, "bonded": "C to 1 Ni and 1 Si; H to 1 Ni and 1 Si"}, "after": {"eV_against_the_top_on_the_structures_mesh": -0.06, "parting_C1–H2_Å": 2.14, "bonded": "C to 1 Ni and 1 Si; H to 1 Ni and 1 Si"}}, "at_the_top": {"bonds_to_the_slab_Å": {"C1–Si(s)": [1.83], "C1–Ni(s)": [2.17], "H2–Ni(s)": [1.62], "H2–Si(s)": [1.79]}, "own_bonds_Å": {"C1–H3": 1.09, "C1–H4": 1.1}, "bader_charge_e": -1.02, "bader_charges_e": {"C1": -0.9, "H2": -0.21, "H3": 0.05, "H4": 0.04}, "work_function_eV": {"the_layer_alone": 4.28, "with_it": 4.15}, "wavenumbers_cm-1": "718i 208 311 598 625 674 835 946 1333 1379 2999 3096", "to_the_nearest_spectators_Å": ["H3–H(l) 2.13", "H4–H(l) 2.18", "H2–H(l) 3.27"], "structure_Å": "C1 0.00 0.00 1.31; H2 1.64 0.24 0.85; H3 -0.29 0.87 1.91; H4 0.49 -0.78 1.90; Ni(s) 0.93 0.61 -0.56; Si(s) -1.13 -0.59 -0.01; Si(s) 3.02 -0.56 0.03; H(l) -0.05 2.94 2.34; H(l) 1.11 -2.84 2.27; H(l) 4.00 2.04 2.22"}}, "run_times": ["a search for a fragment's layers with the learned potential PET-MAD (180 atoms): 7,710 s on 16 vCPUs (AMD EPYC).", "anneals by molecular dynamics, and relaxations with a learned potential, and not DFT (124 atoms): 94 s on one shared H100.", "relaxations with a learned potential, and not DFT (124 atoms): 1 s on one shared H100.", "rev-vdW-DF2 relaxation of a slab in our DFT code, 5 runs (124 atoms): 74 to 105 s each on 16 vCPUs (AMD EPYC).", "rev-vdW-DF2 single point on a slab in our DFT code, with a search for lower electronic states, 3 runs (124 to 128 atoms): 67 to 454 s each on 16 vCPUs (AMD EPYC, Intel Xeon).", "a search for a fragment's poses with the learned potential PET-MAD (112 atoms): 202 s on 16 vCPUs (AMD EPYC).", "a search for a step's saddles with the learned potential PET-MAD, 2 runs (112 to 128 atoms): 1,857 to 2,809 s each on 16 vCPUs (AMD EPYC, Intel Xeon).", "a search for a fragment's poses among spectators with the learned potential PET-MAD (128 atoms): 468 s on 16 vCPUs (Intel Xeon).", "rev-vdW-DF2 search for a saddle and its ends in our DFT code, with the learned potential PET-MAD choosing the steps (128 atoms): 834 s on 16 vCPUs (AMD EPYC).", "r²SCAN+rVV10 single point on a slab in our DFT code, with a search for lower electronic states, 2 runs (124 to 128 atoms): 153 to 214 s each on 16 vCPUs (AMD EPYC).", "optB88-vdW single point on a slab in our DFT code, with a search for lower electronic states, 2 runs (124 to 128 atoms): 69 to 72 s each on 16 vCPUs (AMD EPYC, Intel Xeon).", "RPBE single point on a slab in our DFT code, with a search for lower electronic states, 2 runs (124 to 128 atoms): 53 to 87 s each on 16 vCPUs (AMD EPYC).", "rev-vdW-DF2 force constants of an adsorbate by finite differences in our DFT code (128 atoms): 1,331 s on 16 vCPUs (Intel Xeon)."]}